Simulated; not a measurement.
{"formula": "ScTaSbO6", "space_group": "P4_2nm", "property": "relaxed structure and formation energy", "method": {"name": "r²SCAN", "program": "dft", "known_error": "On oxides and halides in our tests, it missed measured formation enthalpies by 0.07 eV per atom and volumes by 1% on average. Its competing phases and elements may have used any of our builds. Put on one zero, their energies agreed within 0.13 meV per atom in nine of ten, but about one magnetic run in fifty ended in another state."}, "notes": ["A learned potential took the relaxation's first steps, and DFT finished it. No distortion of lower symmetry was looked for, except any that an order of spins or orbitals brings, so the crystal may be unstable against one.", "The values with spin–orbit coupling rest on a further run, with no atom moved. All the others leave it out.", "The hull is built from a list of measured and predicted phases of these elements, in the same method. Most of those were relaxed by a learned potential and then loosely by DFT, which in a few left the potential's cell as it was.", "In our tests the cohesive energies of 22 transition metals missed by 0.4 eV per atom on average, and a compound carries its elements' errors in proportion.", "The states at the Fermi level are averaged over about 0.1 eV.", "A label such as O1 counts that element's sites, in the structure's order.", "Our list of phases has no other structure of this formula, so none was compared."], "caution": "Some of these results are doubtful; see the notes after them.", "structure": {"cell": {"a": 4.777, "c": 9.59}, "sites": [["Sc", "2a", 0, 0, 0], ["Ta", "2a", 0, 0, 0.3326], ["Sb", "2a", 0, 0, 0.6673], ["O", "4c", 0.193, 0.193, 0.1708], ["O", "4c", 0.1906, 0.1906, 0.4894], ["O", "4c", 0.2031, 0.2031, 0.8297]], "relaxed_in": "r²SCAN", "before_relaxation": {"source": "a calculated one from the Alexandria database", "space_group": "P4_2nm", "cell": {"a": 4.835, "c": 9.67}, "sites": [["Sc", "2a", 0, 0, 0], ["Ta", "2a", 0, 0, 0.3329], ["Sb", "2a", 0, 0, 0.6677], ["O", "4c", 0.1911, 0.1911, 0.1714], ["O", "4c", 0.1909, 0.1909, 0.4886], ["O", "4c", 0.2035, 0.2035, 0.8311]]}}, "values": {"formation_energy_eV_per_atom": -2.695, "energy_above_hull_meV_per_atom": 125, "cohesive_energy_eV_per_atom": 6.2, "band_gap_eV": 0.0, "states_at_fermi_level_per_eV_per_atom": 0.16, "unenhanced_sommerfeld_coefficient_mJ_per_K2_per_mol_of_atoms": 0.37, "density_g_per_cm3": 6.73, "volume_Å3_per_atom": 12.16, "magnetic_order": "none", "formation_energy_with_spin_orbit_eV_per_atom": -2.689, "band_gap_with_spin_orbit_eV": 0.0, "states_at_fermi_level_with_spin_orbit_per_eV_per_atom": 0.16, "dimensions_of_bonding": 3, "is_polar": true, "nearest_neighbours_Å": {"Ta–O": 1.98, "Sb–O": 2.07, "Sc–O": 2.09}, "neighbours": {"Sc": "6 O (4 at 2.09 and 2 at 2.13 Å) [ScO₆ octahedron, angles 77 to 101°]", "Ta": "6 O (2 at 1.98, 2 at 2.01 and 2 at 2.03 Å) [TaO₆ octahedron, angles 80 to 99°]", "Sb": "6 O (2 at 2.07, 2 at 2.08 and 2 at 2.14 Å) [SbO₆ octahedron, angles 74 to 102°]", "O1": "1 Ta at 2.03 Å, 1 Sb at 2.07 Å and 1 Sc at 2.09 Å", "O2": "1 Ta at 1.98 Å, 1 Sc at 2.09 Å and 1 Sb at 2.14 Å", "O3": "1 Ta at 2.01 Å, 1 Sb at 2.08 Å and 1 Sc at 2.13 Å"}, "shortest_distances_of_other_pairs_Å": {"Sc–Ta": 3.19, "Sc–Sb": 3.19, "Ta–Sb": 3.21}, "lowest_mixture_of_other_formulas": [{"formula": "ScTaO4", "space_group": "P2/c", "share_of_atoms": 0.667, "formation_energy_eV_per_atom": -3.481, "structure_is_from": "the Materials Project"}, {"formula": "SbO2", "space_group": "C2/c", "share_of_atoms": 0.333, "formation_energy_eV_per_atom": -1.499, "structure_is_from": "the Materials Project"}], "energy_above_that_mixture_meV_per_atom": 125}, "notes_on_the_results": {"notes": ["Through its 6 O, Sc shares edges with 1 Ta and 1 Sb, and corners with 4 Ta and 4 Sb. Through its 6 O, Ta shares edges with 1 Sc and 1 Sb, and corners with 4 Sc and 4 Sb. Through its 6 O, Sb shares edges with 1 Sc and 1 Ta, and corners with 4 Sc and 4 Ta.", "The formation energy is relative to hcp Sc (ferromagnetic in r²SCAN, unlike the real metal; the moments lower that metal by about 40 meV per Sc atom), bcc Ta, rhombohedral Sb and O₂ molecules.", "No lower state came from starting with parallel spins.", "It has no gap, as the valence and conduction bands overlap, by at least 0.61 eV.", "With spin–orbit coupling it has no gap, as the valence and conduction bands overlap by at least 0.58 eV. Without it there is none, as they overlap by at least 0.61 eV. The two overlaps come from different k-points, so a change in them needn't all be the coupling's.", "By the formula's charges, its Sb has a partly filled s shell, so in the real crystal those ions may split into two valences and open a gap. In our tests BaBiO₃, SrBiO₃ and BiO₂ were metals with one Bi site, but had gaps in lower forms with two."]}, "run_times": {"relaxation_and_ground_state": ["The learned potential PET-MAD, first guess at the structure, which DFT may not use (18 atoms): 10 s on 4 vCPUs (AMD EPYC).", "r²SCAN single point, 5 runs (18 atoms): from 12 s (128 k-points, spin-polarised, light settings) to 32 s (432 k-points) on 4 vCPUs (AMD EPYC), summing to 1.7 min.", "r²SCAN relaxation (18 atoms, 192 k-points, 6 steps): 13 s on 16 vCPUs (AMD EPYC).", "r²SCAN single point with band energies, 2 runs (18 atoms, 192 k-points): 17 s (bands at 121 k-points) and 22 s (bands at 325 k-points) on 16 vCPUs (AMD EPYC).", "r²SCAN single point with band energies (18 atoms, 192 k-points, bands at 14 k-points): 24 s on 4 vCPUs (AMD EPYC).", "r²SCAN single point with density of states (18 atoms, 108 k-points, 864-point k-mesh for the density of states): 12 s on 16 vCPUs (AMD EPYC).", "r²SCAN+SOC single point with density of states (18 atoms, 108 k-points, 864-point k-mesh for the density of states): 38 s on 16 vCPUs (AMD EPYC).", "r²SCAN+SOC single point with band energies (18 atoms, 108 k-points, bands at 11 k-points): 20 s on 16 vCPUs (AMD EPYC).", "Together these used 42 vCPU-minutes."]}}